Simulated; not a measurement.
{"material": "Sr on c-BN(110)", "family": "contacts to nitride semiconductors", "design": {"semiconductor": "c-BN", "face": "(110)", "contact": "Sr"}, "name": "Sr on c-BN(110)", "semiconductor": "c-BN", "semiconductor_face": "(110)", "contact": "Sr", "contact_structure": "fcc", "contact_space_group": "Fm-3m", "spin": "none, so any magnetic order is left out", "terminating_element": null, "segregated_element": null, "method": "Periodic cells of alternating semiconductor and contact, each with two interfaces and its own orientation of the contact, which takes the strain. The learned potential PET-MAD chose each cell's endings and arrangement. Our DFT code then relaxed all but the semiconductor's middle in r²SCAN (PAW, 480 eV). A barrier joins r²SCAN's Fermi level to the bulk's HSE06 band edges through the electrostatic potential in that middle, with spin–orbit coupling in the valence edge. It and the interface energy are means of the cell's two interfaces. The interface energy is against the bulk semiconductor and the strained contact, whose strain energy is the learned potential's, at the chemical potentials given, which are in the middle of any range that is left free, and against the pure element for any added atoms. That with no reservoir has each cell at the potentials that favour it least, of those that the two crystals allow. A relaxation has settled once its forces are under 0.12 eV/Å and the next step promises under 0.03 eV, or once they are under 0.35 eV/Å and two steps have gained under 0.03 eV.", "check_against_measurements": {"summary": "This method failed its comparison with measurements on such contacts. Against published electron barriers of 13 contacts on GaN and AlN, it was 1.16 eV off (root mean square), though studies of n-type and p-type layers differ by more than that among themselves. Within one study, the difference between two contacts was 1.00 eV off, which is worse than the 0.42 eV of predicting none. AlGaN₂, BN, most compounds and interface energies are unchecked. That comparison came before the search was made to favour stoichiometric faces, and a rerun of most of its cases was still worse than predicting none. The calculated gaps of GaN and AlN are 3.15 and 5.61 eV, against a measured 3.43 (Liu et al., MRS Proceedings) and 6.02 (Physical Review B 82, 075208, 2010). So these values are this method's, and aren't known to be a real contact's.", "properties": {}}, "notes": ["with one cell, the barrier is that of the arrangement found, and another search could give a different one", "every interface is clean and at 0 K; the search lets the outer 3 to 4 Å of each crystal mix, which for a reactive metal can take up most or all of the contact, as that may be only 11 Å thick", "the search is short and can miss the lowest arrangement, and the barriers have no image lowering or band bending", "the k-mesh is shifted to leave out the zone's centre, so states at a band's very edge aren't sampled; a negative barrier means that the Fermi level lies in the band, and its size is rough", "VASP supplied the band edges' small steps from the k-mesh to the true extrema, and the spin–orbit shift", "in choosing the cells, any more or less N than a stoichiometric face has was priced at whichever end of the semiconductor's range of chemical potentials favours it least"], "electron_barrier_eV": 1.6, "hole_barrier_eV": 4.18, "hse06_band_gap_eV": 5.78, "interface_energy_J_per_m2": 2.78, "interface_energy_with_no_reservoir_J_per_m2": 2.78, "values_are": "means over the cells", "cells_without_a_result": 0, "barrier_standard_error_eV": 0.27, "barrier_standard_error_is": "from the 0.27 eV by which such a contact's cells usually scatter", "chemical_potentials_against_the_elements_eV": {"B": -1.32, "N": -1.32, "Sr": 0.0}, "cells": [{"contact_face": "(110)", "contact_strains_percent": [2.6, 2.6], "area_angstrom2": 27.7, "formula": "B48N48Sr5", "electron_barrier_eV": 1.6, "hole_barrier_eV": 4.18, "interface_energy_J_per_m2": 2.78, "rough_electron_barriers_at_the_semiconductors_upper_and_lower_faces_from_the_field_in_its_middle_eV": [1.73, 1.48], "k_mesh": [6, 4, 1], "largest_force_eV_per_angstrom": 0.278, "relaxation_settled": true, "thickest_mixed_layer_angstrom": 0.0, "contact_atoms": 5, "contact_atoms_over_3.6_angstrom_from_the_semiconductors": 2, "structure_from_the_learned_potential": {"lattice_angstrom": [[2.555, 3.613, 0.0], [-5.11, 3.613, 0.0], [-2.375, 3.312, 31.267]], "species": ["Sr", "N", "N", "N", "B", "B", "B", "N", "N", "N", "B", "B", "B", "N", "N", "N", "B", "B", "B", "N", "N", "N", "B", "B", "B", "N", "N", "N", "B", "B", "B", "N", "N", "N", "B", "B", "B", "N", "N", "N", "B", "B", "B", "N", "N", "N", "B", "B", "B", "N", "N", "N", "B", "B", "B", "N", "N", "N", "B", "B", "B", "N", "N", "N", "B", "B", "B", "B", "B", "B", "N", "N", "N", "B", "B", "B", "N", "N", "N", "B", "B", "B", "N", "N", "N", "B", "B", "B", "N", "N", "N", "B", "B", "B", "N", "N", "N", "Sr", "Sr", "Sr", "Sr"], "cartesian_positions_angstrom": [[-1.288, 3.702, -11.752], [-0.01, 2.606, -9.63], [-2.541, 2.592, -9.63], [-2.556, 6.216, -9.624], [-1.281, 5.574, -9.338], [1.28, 1.95, -9.357], [-1.272, 1.929, -9.329], [-3.836, 4.461, -8.351], [-1.275, 4.466, -8.341], [1.283, 4.453, -8.338], [-0.003, 3.586, -8.294], [-2.553, 3.597, -8.295], [2.56, 3.578, -8.31], [-2.559, 6.302, -7.034], [-0.005, 2.692, -7.027], [-2.558, 2.696, -7.031], [1.27, 1.798, -6.983], [-1.28, 5.416, -6.977], [-1.279, 1.797, -6.975], [-3.84, 4.504, -5.752], [-1.283, 4.508, -5.746], [-1.286, 0.895, -5.746], [-0.01, -0.004, -5.73], [-2.56, 3.612, -5.723], [-0.004, 3.61, -5.723], [-2.561, 6.324, -4.474], [0.0, 2.705, -4.472], [-2.564, 2.703, -4.474], [1.278, 1.807, -4.454], [-1.288, 5.422, -4.449], [-1.28, 1.81, -4.453], [-1.278, 4.517, -3.194], [-3.832, 4.517, -3.194], [-1.278, 0.903, -3.194], [-2.555, 3.613, -3.194], [-5.11, 3.613, -3.194], [0.0, 3.613, -3.194], [-2.555, 2.71, -1.916], [-2.555, 6.323, -1.916], [0.0, 2.71, -1.916], [-1.278, 5.42, -1.916], [1.278, 1.807, -1.916], [-1.278, 1.807, -1.916], [-1.278, 4.517, -0.639], [-3.832, 4.517, -0.639], [-1.278, 0.903, -0.639], [-2.555, 3.613, -0.639], [0.0, 0.0, -0.639], [0.0, 3.613, -0.639], [-2.555, 2.71, 0.639], [-2.555, 6.323, 0.639], [0.0, 2.71, 0.639], [-1.278, 5.42, 0.639], [-3.832, 5.42, 0.639], [-1.278, 1.807, 0.639], [-1.278, 4.517, 1.916], [-3.832, 4.517, 1.916], [-1.278, 0.903, 1.916], [-2.555, 3.613, 1.916], [-5.11, 3.613, 1.916], [0.0, 3.613, 1.916], [-2.555, 2.71, 3.194], [-2.555, 6.323, 3.194], [0.0, 2.71, 3.194], [-1.278, 5.42, 3.194], [1.278, 1.807, 3.194], [-1.278, 1.807, 3.194], [0.005, 3.612, 4.456], [-2.55, 3.611, 4.458], [0.003, -0.0, 4.455], [-3.828, 4.51, 4.472], [-1.274, 4.512, 4.474], [-1.275, 0.9, 4.472], [1.281, 1.796, 5.725], [-1.271, 5.412, 5.731], [-1.277, 1.794, 5.727], [-2.549, 2.696, 5.754], [-2.554, 6.309, 5.752], [0.001, 2.69, 5.751], [-2.554, 3.601, 6.983], [0.001, 3.6, 6.979], [-0.0, -0.012, 6.978], [-3.835, 4.489, 7.03], [1.277, 4.489, 7.03], [-1.275, 4.488, 7.037], [1.277, 1.77, 8.296], [-1.273, 1.78, 8.293], [-1.271, 5.396, 8.294], [0.004, 2.65, 8.344], [-2.55, 2.651, 8.343], [-2.552, 6.25, 8.328], [0.006, 3.736, 9.37], [0.006, 0.102, 9.339], [-2.551, 3.728, 9.375], [-3.836, 4.395, 9.627], [-1.274, 4.413, 9.634], [1.293, 4.407, 9.632], [-1.095, 5.245, 12.11], [0.134, 1.618, 11.83], [-3.651, 7.011, 15.377], [0.174, 7.024, 17.498]]}, "structure_relaxed_in_r2scan": {"lattice_angstrom": [[2.555, 3.613, 0.0], [-5.11, 3.613, 0.0], [-2.515, 3.55, 30.934]], "species": ["Sr", "N", "N", "N", "B", "B", "B", "N", "N", "N", "B", "B", "B", "N", "N", "N", "B", "B", "B", "N", "N", "N", "B", "B", "B", "N", "N", "N", "B", "B", "B", "N", "N", "N", "B", "B", "B", "N", "N", "N", "B", "B", "B", "N", "N", "N", "B", "B", "B", "N", "N", "N", "B", "B", "B", "N", "N", "N", "B", "B", "B", "N", "N", "N", "B", "B", "B", "B", "B", "B", "N", "N", "N", "B", "B", "B", "N", "N", "N", "B", "B", "B", "N", "N", "N", "B", "B", "B", "N", "N", "N", "B", "B", "B", "N", "N", "N", "Sr", "Sr", "Sr", "Sr"], "cartesian_positions_angstrom": [[-1.283, 3.536, -11.819], [-0.01, 2.659, -9.594], [-2.536, 2.661, -9.59], [-2.563, 6.269, -9.59], [-1.281, 5.601, -9.396], [1.281, 1.999, -9.365], [-1.274, 1.979, -9.321], [-3.836, 4.503, -8.328], [-1.274, 4.512, -8.317], [1.276, 4.499, -8.309], [-0.005, 3.62, -8.334], [-2.549, 3.624, -8.338], [2.553, 3.611, -8.352], [-2.553, 6.323, -7.024], [-0.004, 2.709, -7.024], [-2.554, 2.715, -7.023], [1.278, 1.812, -7.016], [-1.277, 5.427, -7.013], [-1.28, 1.809, -7.0], [-3.833, 4.517, -5.751], [-1.275, 4.513, -5.748], [-1.282, 0.901, -5.739], [-0.0, 0.001, -5.753], [-2.556, 3.614, -5.747], [-0.001, 3.607, -5.744], [-2.554, 6.328, -4.474], [0.002, 2.705, -4.467], [-2.56, 2.71, -4.47], [1.282, 1.806, -4.469], [-1.281, 5.418, -4.47], [-1.28, 1.809, -4.464], [-1.278, 4.517, -3.194], [-3.832, 4.517, -3.194], [-1.278, 0.903, -3.194], [-2.555, 3.613, -3.194], [-5.11, 3.613, -3.194], [0.0, 3.613, -3.194], [-2.555, 2.71, -1.916], [-2.555, 6.323, -1.916], [0.0, 2.71, -1.916], [-1.278, 5.42, -1.916], [1.278, 1.807, -1.916], [-1.278, 1.807, -1.916], [-1.278, 4.517, -0.639], [-3.832, 4.517, -0.639], [-1.278, 0.903, -0.639], [-2.555, 3.613, -0.639], [0.0, 0.0, -0.639], [0.0, 3.613, -0.639], [-2.555, 2.71, 0.639], [-2.555, 6.323, 0.639], [0.0, 2.71, 0.639], [-1.278, 5.42, 0.639], [-3.832, 5.42, 0.639], [-1.278, 1.807, 0.639], [-1.278, 4.517, 1.916], [-3.832, 4.517, 1.916], [-1.278, 0.903, 1.916], [-2.555, 3.613, 1.916], [-5.11, 3.613, 1.916], [0.0, 3.613, 1.916], [-2.555, 2.71, 3.194], [-2.555, 6.323, 3.194], [0.0, 2.71, 3.194], [-1.278, 5.42, 3.194], [1.278, 1.807, 3.194], [-1.278, 1.807, 3.194], [0.001, 3.618, 4.466], [-2.553, 3.617, 4.47], [0.001, 0.002, 4.465], [-3.832, 4.517, 4.47], [-1.276, 4.519, 4.473], [-1.276, 0.906, 4.468], [1.278, 1.811, 5.745], [-1.276, 5.428, 5.749], [-1.275, 1.816, 5.742], [-2.553, 2.717, 5.751], [-2.556, 6.327, 5.742], [0.003, 2.718, 5.744], [-2.554, 3.622, 7.03], [0.004, 3.626, 7.013], [-0.003, 0.006, 7.002], [-3.836, 4.519, 7.017], [1.279, 4.529, 7.008], [-1.273, 4.522, 7.022], [1.268, 1.805, 8.33], [-1.274, 1.829, 8.324], [-1.27, 5.416, 8.345], [0.005, 2.715, 8.313], [-2.556, 2.704, 8.325], [-2.557, 6.296, 8.305], [0.009, 3.803, 9.387], [-0.004, 0.172, 9.308], [-2.556, 3.752, 9.46], [-3.853, 4.465, 9.58], [-1.272, 4.472, 9.612], [1.296, 4.488, 9.553], [-1.29, 5.126, 12.212], [-0.018, 1.57, 11.744], [-3.784, 7.006, 15.018], [0.05, 7.025, 16.542]]}}], "run_times": ["structure search with the learned potential PET-MAD (101 atoms): 473 s on 16 vCPUs (AMD EPYC).", "r²SCAN relaxation in our DFT code (101 atoms): 135 s on 16 vCPUs (AMD EPYC).", "r²SCAN single point in our DFT code (101 atoms): 85 s on 16 vCPUs (AMD EPYC)."]}